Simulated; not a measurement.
{"formula": "Li3VF6", "space_group": "Pna2_1", "property": "electronic permittivity and Born charges", "method": {"name": "HSE06 perturbation theory, with the ions held, on the structure from r²SCAN+U (U = 1 eV on V), in its magnetic order", "program": "dft", "known_error": "In our tests of HSE06 on 15 magnetic insulators, beside four in which it gave no value or didn't finish, the electronic permittivity was typically 6% from the measured one, and no crystal's mean error was much over 10%, except in two compounds of Eu, whose values were 20 and 51% too high."}, "notes": ["The indices and the reflectance, at normal incidence, hold well below the gap and above the vibrations, and the polarisability is by Clausius and Mossotti's relation. A single permittivity is a mean over directions, and the single index and the reflectance follow from the mean electronic permittivity. The principal indices are listed lowest first, and the birefringence is their spread.", "Tensors have x along a and y in the plane of a and b, and a Born tensor is that of the atom at its site's listed position, with a row for each direction of the field. An element's sites are numbered in the structure's order.", "The structure's stability wasn't tested in HSE06.", "The remaining notes are on the crystal's structure and ground state.", "In our tests on five chlorides and bromides, the gap in r²SCAN with a U was up to 1.5 eV too narrow. We have tested no fluoride, whose gap may be several eV too narrow.", "r²SCAN+U can choose the wrong magnetic order, or give one to a crystal that really has none."], "caution": "The crystal's structure or ground state is in some doubt; see the notes after the results.", "values": {"electronic_permittivity": 2.13, "refractive_index": 1.46, "principal_refractive_indices": [1.439, 1.466, 1.473], "birefringence": 0.035, "reflectance_below_the_gap": 0.035, "electronic_polarisability_Å3_per_formula_unit": 6.56, "electronic_permittivity_tensor": [[2.07, 0, 0], [0, 2.15, 0], [0, 0, 2.17]], "born_charges_e": [{"site": "Li1", "mean": 1.1, "tensor": [[1.05, 0.04, -0.08], [0, 1.15, -0.03], [0.03, 0.03, 1.11]]}, {"site": "Li2", "mean": 1.12, "tensor": [[1.17, 0.02, 0.05], [-0.01, 1.06, 0.02], [-0.04, -0.01, 1.14]]}, {"site": "Li3", "mean": 1.08, "tensor": [[0.98, 0.03, -0.08], [0, 1.11, -0.02], [-0.01, 0.02, 1.14]]}, {"site": "V", "mean": 3.16, "tensor": [[2.95, 0.04, 0.01], [0.03, 3.22, -0.05], [-0.01, -0.01, 3.32]]}, {"site": "F1", "mean": -1.08, "tensor": [[-1.07, 0.31, 0.18], [0.32, -1.16, -0.22], [0.19, -0.22, -1.01]]}, {"site": "F2", "mean": -1.07, "tensor": [[-1.02, -0.42, 0.09], [-0.4, -1.28, 0.28], [0.11, 0.29, -0.92]]}, {"site": "F3", "mean": -1.08, "tensor": [[-0.99, 0.05, -0.36], [0.05, -0.82, 0.04], [-0.34, 0.03, -1.42]]}, {"site": "F4", "mean": -1.08, "tensor": [[-0.98, -0.34, 0.06], [-0.31, -1.34, 0.22], [0.09, 0.24, -0.92]]}, {"site": "F5", "mean": -1.08, "tensor": [[-1.0, 0.07, -0.36], [0.07, -0.81, 0.02], [-0.36, 0.03, -1.41]]}, {"site": "F6", "mean": -1.08, "tensor": [[-1.08, 0.39, 0.21], [0.38, -1.13, -0.27], [0.21, -0.26, -1.03]]}]}, "structure": {"cell": {"a": 9.477, "b": 8.46, "c": 5.01}, "sites": [["Li", "4a", 0.1014, 0.0559, 0], ["Li", "4a", 0.1246, 0.6351, 0.4931], ["Li", "4a", 0.1496, 0.4473, 0.9959], ["V", "4a", 0.1288, 0.2593, 0.498], ["F", "4a", 0.0097, 0.4191, 0.6779], ["F", "4a", 0.0202, 0.0918, 0.6519], ["F", "4a", 0.0221, 0.2555, 0.1669], ["F", "4a", 0.2311, 0.4389, 0.3495], ["F", "4a", 0.241, 0.2639, 0.82], ["F", "4a", 0.2505, 0.1072, 0.3135]], "relaxed_in": "r²SCAN+U (U = 1 eV on V)", "starting_structure": "a calculated one from the Materials Cloud three-dimensional crystals database, as copied in the data set Massive Atomic Diversity"}, "ground_state": {"method": "r²SCAN+U", "program": "dft", "energy_above_hull_meV_per_atom": 0, "magnetic_order": "ferromagnetic", "kind_of_order_is_decided_in_this_method": false}, "notes_on_the_results": {"notes": ["The remaining notes are on the crystal's structure and ground state.", "The magnetic order is undecided, since the lowest states are too close to rank with confidence.", "The gap depends on the order: in r²SCAN+U and on the same k-points, another state, with opposed spins and no net moment, has a gap that is 0.06 eV wider."]}, "run_times": {"this_property": ["HSE06 single point (40 atoms, 12 k-points, spin-polarised): 7.4 min on 16 vCPUs (Intel Xeon).", "HSE06 DFPT permittivity and Born charges with their ground state (40 atoms, 12 k-points, further k-points of its own for the field's response, spin-polarised): 14 min on 32 vCPUs (Intel Xeon).", "Together these used 9.4 vCPU-hours."]}}